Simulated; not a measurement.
{"material": "amorphous Sb₅₅Te₄₀S₅", "family": "selector and phase-change alloys", "design": {"base": "Sb", "second": "S", "second_percent": 5, "third": "Te", "third_percent": 40, "fourth": null, "fourth_percent": 0}, "nominal_atomic_percent": {"S": 5.0, "Sb": 55.0, "Te": 40.0}, "method": "One cell of this glass, which learned potentials quenched from the melt and DFT then relaxed. One cell's values scatter about the glass's. The melts were cooled under a load, which was chosen to bring six trial glasses near their measured densities. So fast a quench leaves more disorder than a real glass has, and the composition may really crystallise or unmix. VASP then calculated the cells in r²SCAN+rVV10 at one k-point, without spin. A cell counts as relaxed if no force is over 0.15 eV/Å. A learned potential proposes how the ions follow a strain or a field, and directions in which it slides are pinned. That can leave one cell's modulus a fifth too high. The moduli are Voigt's averages, an upper bound. Neighbours are counted within 0.4 Å of the sum of their covalent radii but not across four-membered rings, and their means are over the atoms. The mean bond length averages each kind of bond's median. The formation energy is from the elements' crystals and molecules, whose runs had their own cutoff and k-meshes, with no correction. The electrons' responses are plain r²SCAN's. The spectrum is of independent electrons on a finer mesh, with the empty bands raised by HSE06's shift. Tauc's line is fitted where α is 100,000 to 400,000 per cm. The index is at 1550 nm, from that spectrum alone. The index leaves out the defects' absorption, below the Tauc gap or under 0.25 eV in r²SCAN. A nearly gapless cell's index can be a fifth from the others'.", "check_against_measurements": {"summary": "Against measurements on chalcogenide films and glasses, this method's mean error, and its root-mean-square error in a change, were: density 3% low and 4% (32 cases, and 1 with no value); Young's modulus 14% low and 20% (32 cases); index 7% high and 11% (18 cases); dielectric constant κ 4% high and 24% (8 cases, and 2 with no value); Tauc gap 22% low and 29% (27 cases). Over amorphous materials of all sorts, they were 1% high and 2% for 50 bond lengths, and 1% high and 13% for 53 coordination numbers. Between like materials the Tauc gap did no better than predicting no change. There were too few cases to judge dielectric constant κ. No formation energy or thermal conductivity was compared.", "properties": {"density": {"bar": "met", "least_change_taken_as_resolved": "10%"}, "Young's modulus": {"bar": "missed, with an error in a change of 20%, against a bar of 13% and 44% for predicting no change", "least_change_taken_as_resolved": "22%"}, "refractive index": {"bar": "missed, with an error in a change of 11%, against a bar of 3.5% and 22% for predicting no change", "least_change_taken_as_resolved": "13%"}, "mean bond length": {"bar": "missed, with an error in a change of 2.7% among films, against a bar of 2% and 22% for predicting no change", "least_change_taken_as_resolved": "4%"}, "mean coordination number": {"bar": "missed, with an error in a change of 13% (15% among films), against a bar of 10% and 69% for predicting no change", "least_change_taken_as_resolved": "17%"}}, "failed": {"Tauc gap, between like materials": "an error in a change of 29%, against a bar of 9% and 24% for predicting no change"}}, "atoms_in_the_cell": {"S": 5, "Sb": 54, "Te": 39}, "density_g_per_cm3": 5.943, "youngs_modulus_gpa": 24.042, "mean_coordination": 2.837, "mean_bond_length_angstrom": 2.895, "formation_energy_ev_per_atom": 0.03, "refractive_index": 5.478, "bulk_modulus_gpa": 21.458, "shear_modulus_gpa": 9.153, "hse06_gap_between_levels_at_gamma_ev": 0.324, "failures": ["It gave no response to a field. Its gap in r²SCAN is under 0.25 eV, which is too narrow for a finite field."], "structure_from_the_learned_potential": {"cubic_cell_side_angstrom": 14.677, "positions_angstrom": {"S": [[9.608, 7.951, 13.819], [14.542, 4.585, 9.778], [6.179, 6.791, 9.721], [4.96, 0.683, 3.213], [10.327, 5.098, 3.533]], "Sb": [[2.443, 10.639, 2.635], [8.615, 11.695, 9.404], [4.027, 7.773, 10.423], [5.099, 8.981, 13.936], [5.28, 5.47, 2.943], [12.731, 11.193, 10.046], [13.712, 1.349, 1.564], [13.923, 4.514, 4.812], [7.02, 9.075, 7.235], [9.926, 3.766, 14.167], [11.79, 4.566, 6.866], [7.082, 9.661, 1.232], [10.96, 8.532, 7.538], [5.635, 11.854, 2.42], [13.022, 11.777, 1.363], [8.06, 13.404, 2.938], [0.999, 9.101, 13.751], [2.279, 3.953, 9.072], [4.47, 13.306, 0.205], [4.8, 12.155, 5.665], [2.909, 9.971, 5.449], [8.928, 10.908, 14.022], [1.903, 4.303, 0.236], [5.558, 4.059, 11.109], [9.356, 1.064, 10.038], [7.391, 14.246, 5.715], [13.394, 2.705, 8.512], [12.09, 7.761, 14.286], [0.512, 7.555, 11.391], [12.967, 14.397, 12.65], [5.251, 1.648, 5.479], [6.245, 6.278, 13.549], [1.825, 12.1, 9.104], [12.444, 6.604, 11.648], [9.165, 7.234, 4.207], [8.584, 6.176, 0.611], [9.478, 1.643, 5.848], [7.94, 7.421, 11.48], [13.101, 10.319, 13.428], [3.325, 4.549, 4.882], [5.575, 13.079, 12.178], [1.988, 1.364, 10.513], [10.0, 12.331, 6.761], [3.051, 0.978, 1.668], [12.468, 6.169, 2.892], [2.724, 14.204, 5.909], [0.862, 6.965, 1.19], [8.032, 2.715, 12.135], [14.07, 4.16, 12.366], [13.386, 14.641, 5.363], [12.518, 10.967, 7.187], [5.173, 5.709, 6.832], [1.719, 12.553, 14.299], [6.96, 0.59, 1.022]], "Te": [[8.408, 10.465, 5.215], [3.484, 7.887, 1.802], [6.621, 10.396, 11.718], [0.357, 9.377, 9.223], [11.445, 14.552, 0.392], [11.605, 12.964, 4.045], [8.77, 3.132, 8.112], [13.025, 6.746, 8.1], [5.429, 8.293, 4.998], [11.698, 8.449, 4.504], [1.047, 2.579, 6.739], [1.375, 13.678, 2.983], [5.097, 11.204, 8.309], [10.551, 12.866, 11.108], [8.75, 2.665, 1.813], [5.122, 3.148, 8.389], [7.147, 14.186, 9.273], [4.703, 3.779, 0.714], [0.906, 0.624, 13.682], [12.204, 2.148, 3.901], [10.477, 10.622, 1.766], [14.291, 13.786, 9.636], [6.949, 3.842, 4.753], [11.45, 0.335, 7.532], [14.454, 9.69, 2.906], [8.699, 6.468, 6.894], [1.398, 6.594, 4.822], [10.551, 9.058, 10.363], [4.274, 1.717, 12.238], [1.338, 3.115, 2.777], [8.233, 13.823, 13.537], [0.765, 12.089, 6.263], [3.014, 5.422, 11.79], [9.433, 4.987, 11.01], [2.796, 7.034, 7.989], [2.832, 11.618, 11.857], [12.964, 3.949, 0.577], [12.066, 2.246, 11.629], [3.57, 14.485, 8.747]]}}, "structure_relaxed_by_dft": {"cubic_cell_side_angstrom": 14.847, "positions_angstrom": {"S": [[9.909, 8.013, 13.859], [14.721, 4.512, 10.149], [6.357, 6.504, 9.84], [4.714, 0.49, 3.173], [10.417, 5.242, 3.699]], "Sb": [[2.364, 10.708, 2.881], [8.965, 11.801, 9.476], [4.213, 7.515, 10.588], [5.296, 9.052, 13.86], [5.17, 5.553, 2.996], [13.003, 11.308, 10.26], [13.868, 1.456, 1.48], [14.078, 4.602, 4.929], [6.996, 9.097, 7.379], [9.912, 3.916, 14.518], [11.947, 4.624, 7.002], [7.111, 9.846, 1.108], [11.094, 8.61, 7.742], [5.53, 11.965, 2.275], [13.021, 11.949, 1.414], [7.94, 13.532, 2.938], [0.958, 9.518, 13.932], [2.213, 3.773, 9.346], [4.398, 13.691, 0.199], [4.81, 12.173, 5.78], [2.863, 10.005, 5.643], [9.037, 11.058, 14.145], [2.081, 4.771, 0.148], [5.703, 3.768, 10.952], [9.532, 1.06, 9.939], [7.301, 14.414, 5.693], [13.542, 2.774, 8.726], [12.351, 7.956, 14.479], [0.761, 7.7, 11.697], [13.282, 14.575, 12.656], [5.229, 1.621, 5.325], [6.543, 6.349, 13.726], [1.852, 12.233, 9.165], [12.883, 6.732, 11.891], [9.113, 7.341, 4.303], [8.797, 6.513, 0.679], [9.614, 1.445, 5.791], [8.143, 7.328, 11.509], [13.163, 10.553, 13.569], [3.144, 4.657, 4.929], [5.734, 13.298, 12.362], [2.121, 1.073, 10.787], [10.301, 12.364, 6.789], [2.898, 1.254, 1.649], [12.546, 6.364, 3.158], [2.834, 14.376, 6.047], [0.727, 7.441, 1.197], [8.275, 2.815, 11.926], [14.1, 4.163, 12.821], [13.663, 14.788, 5.279], [12.772, 10.937, 7.324], [5.169, 5.603, 6.86], [1.732, 12.879, 14.217], [7.097, 0.73, 1.081]], "Te": [[8.423, 10.559, 5.404], [3.395, 8.182, 1.832], [6.771, 10.486, 11.757], [0.421, 9.434, 9.47], [11.786, 14.52, 0.363], [11.705, 13.182, 4.035], [8.873, 3.065, 7.947], [13.241, 6.844, 8.1], [5.354, 8.367, 5.143], [11.619, 8.658, 4.692], [0.98, 2.562, 6.957], [0.746, 14.241, 2.777], [5.166, 11.291, 8.436], [10.734, 13.093, 11.272], [9.243, 2.361, 1.943], [5.063, 2.988, 8.28], [7.315, 14.186, 9.507], [4.686, 3.76, 0.802], [0.95, 0.867, 13.747], [12.465, 2.217, 3.905], [10.462, 10.776, 1.79], [14.592, 14.133, 9.7], [6.904, 3.979, 4.662], [11.616, 0.289, 7.521], [14.559, 9.68, 2.982], [8.685, 6.533, 6.932], [1.331, 6.75, 5.152], [10.991, 9.241, 10.636], [4.604, 1.507, 12.394], [1.143, 3.494, 2.594], [8.291, 13.967, 13.78], [0.731, 12.316, 6.254], [3.207, 5.206, 12.022], [9.823, 5.043, 11.073], [2.856, 6.881, 8.212], [2.993, 11.82, 11.903], [12.623, 4.247, 0.641], [12.155, 2.236, 11.931], [3.68, 14.549, 8.778]]}}, "run_times": ["melt and quench on a learned NEP in LAMMPS, and an anneal on PET-MAD-S 1.6, 6 runs (98 to 102 atoms): 864 to 1,471 s each on 4 vCPUs (AMD EPYC).", "r²SCAN+rVV10 relaxation in VASP, 6 runs (98 to 102 atoms): 886 to 1,408 s each on 16 vCPUs (AMD EPYC, Intel Xeon).", "r²SCAN response to a field in VASP (98 atoms): 4,357 s on 16 vCPUs (AMD EPYC).", "r²SCAN+rVV10 force constants in VASP (98 atoms): 787 s on 16 vCPUs (AMD EPYC).", "r²SCAN+rVV10 elastic constants in VASP, 6 runs (98 to 102 atoms): 1,351 to 2,185 s each on 16 vCPUs (AMD EPYC).", "HSE06 levels in VASP, 4 runs (98 to 102 atoms): 201 to 314 s each on 16 vCPUs (AMD EPYC).", "r²SCAN optical spectrum in VASP, 4 runs (98 to 102 atoms): 816 to 1,234 s each on 16 vCPUs (AMD EPYC).", "r²SCAN response to a field in VASP, with no result, 3 runs: 115 to 261 s each on 16 vCPUs (AMD EPYC)."]}